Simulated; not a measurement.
{"formula": "Y3AgO6", "space_group": "P-1", "property": "electric field gradients and quadrupole couplings", "method": {"name": "r²SCAN", "program": "dft", "known_error": "In our tests on 74 crystals, 83 quadrupole couplings of various elements lay typically 10% from the measured ones, and within 25% four times in five, though small ones can be far off."}, "notes": ["The gradients are for atoms at rest. Vzz is the tensor's principal value of largest size. A coupling is the size of eQVzz/h, for the isotope's tabulated quadrupole moment Q (Stone, IAEA, INDC(NDS)-0833, 2021). A site's number counts its element's sites in the structure's order.", "The remaining notes are on the crystal's structure and ground state.", "In our tests on oxides and fluorides of Cu or Ag that is beyond divalent, the gap in r²SCAN was typically 45 to 65% narrower than HSE06's, which may itself be too wide."], "structure": {"cell": {"a": 3.565, "b": 5.534, "c": 7.016, "alpha": 90.11, "beta": 102.85, "gamma": 91.29}, "sites": [["Ag", "1a", 0, 0, 0], ["Y", "1b", 0, 0, 0.5], ["Y", "2i", 0.3862, 0.4685, 0.2351], ["O", "2i", 0.1296, 0.8002, 0.7879], ["O", "2i", 0.1662, 0.3134, 0.8935], ["O", "2i", 0.4773, 0.7436, 0.4714]], "relaxed_in": "r²SCAN", "starting_structure": "a guess, made by putting other elements into another crystal's structure, and relaxing or resizing it with learned potentials"}, "values": {"sites": {"Ag": {"Vzz_1e21_V_per_m2": 2.87, "asymmetry": 0.69}, "Y1": {"Vzz_1e21_V_per_m2": 14.7, "asymmetry": 0.09}, "Y2": {"Vzz_1e21_V_per_m2": -3.33, "asymmetry": 0.37}, "O1": {"Vzz_1e21_V_per_m2": 12.2, "asymmetry": 0.12, "Vzz_axis": "towards a neighbouring Ag", "isotope": "17O", "quadrupole_coupling_size_MHz": 7.53, "highest_NQR_line_MHz": 2.25}, "O2": {"Vzz_1e21_V_per_m2": 12.4, "asymmetry": 0.2, "Vzz_axis": "towards a neighbouring Ag", "isotope": "17O", "quadrupole_coupling_size_MHz": 7.65, "highest_NQR_line_MHz": 2.28}, "O3": {"Vzz_1e21_V_per_m2": -1.67, "asymmetry": 0.48, "Vzz_axis": "at 28° to its shortest bond (to Y)", "isotope": "17O", "quadrupole_coupling_size_MHz": 1.03, "highest_NQR_line_MHz": 0.297}}}, "ground_state": {"method": "r²SCAN", "program": "dft", "energy_above_hull_meV_per_atom": 0, "magnetic_order": "none"}, "notes_on_the_results": {"notes": ["By Löwdin's projections, O1's p orbital along the axis of Vzz holds 1.48 electrons, and the two across it 1.76 each on average; O2's p orbital along the axis of Vzz holds 1.47 electrons, and the two across it 1.77 each on average; O3's p orbital along the axis of Vzz holds 1.69 electrons, and the two across it 1.67 each on average. These counts move charge from anions to cations, so they compare only between sites with like neighbours, and to about 0.03 electron. In our tests such counts followed large changes of a gradient, but not always those of about 10%."]}, "run_times": {"this_property": ["r²SCAN single point with electric field gradients (10 atoms, 330 k-points): 10 s on 16 vCPUs (AMD EPYC).", "r²SCAN single point (10 atoms, 330 k-points): 9 s on 16 vCPUs (AMD EPYC).", "Together these used 5.1 vCPU-minutes."]}}